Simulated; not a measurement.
{"formula": "C18H14N4O6Zn", "space_group": "P-1", "property": "refractive index and optical absorption", "method": {"name": "r²SCAN+rVV10 by independent particles, moved to HSE06's gap, without excitons, local fields, phonons or spin–orbit coupling", "program": "dft", "known_error": "In our tests on three crystals of molecules or rare-gas atoms the refractive index was 6 to 9% too high, partly because their relaxed cells are denser than the measured ones."}, "notes": ["Local fields, which are strong in a molecule or a molecular ion, would lower the index most along its bonds, and can halve the birefringence, though they hardly changed a carbonate's.", "The onsets rest on HSE06's gap, which is too narrow in such crystals, and leave out excitons, which lower a real edge and so take back much of that error, or reverse it. In our two tests, that gap lay 0.3 and 0.4 eV above the measured edge of absorption.", "Coordinates of k are in the reciprocal axes of the conventional cell."], "caution": "The crystal's structure or ground state is in some doubt; see the notes after the results.", "values": {"refractive_index_at_long_wavelengths": 2.09, "electronic_permittivity": 4.35, "refractive_index_at_589_nm": 2.49, "refractive_index_at_589_nm_by_polarisation": {"at 26° from a": 1.64, "at 25° from c": 2.14, "at 56° from b": 3.37}, "birefringence_at_long_wavelengths": 1.012, "birefringence_at_589_nm": 1.73, "abbe_number": null, "onset_of_direct_absorption_at_1_per_μm_eV": 2.26, "onset_above_band_gap_eV": 0.13, "onset_of_direct_absorption_at_10_per_μm_eV": 2.57, "direct_absorption_at_589_nm_per_μm": 0, "efficiency_of_an_ideal_solar_cell_0.5_μm_thick_by_direct_absorption_percent": 16.8}, "structure": {"cell": {"a": 7.155, "b": 7.724, "c": 8.299, "alpha": 64.26, "beta": 74.46, "gamma": 83.91}, "sites": [["Zn", "1a", 0, 0, 0], ["C", "2i", 0.1062, 0.1379, 0.581], ["C", "2i", 0.1712, 0.3664, 0.8608], ["C", "2i", 0.1712, 0.3439, 0.6944], ["C", "2i", 0.1786, 0.2711, 0.3988], ["C", "2i", 0.2437, 0.4881, 0.5163], ["C", "2i", 0.2469, 0.5429, 0.8345], ["C", "2i", 0.2453, 0.4469, 0.3666], ["C", "2i", 0.3154, 0.6842, 0.6616], ["C", "2i", 0.3156, 0.6639, 0.4999], ["O", "2i", 0.1074, 0.2325, 0.0182], ["O", "2i", 0.2835, 0.8644, 0.0035], ["O", "2i", 0.4556, 0.9526, 0.3145], ["N", "2i", 0.1016, 0.1746, 0.7234], ["N", "2i", 0.3851, 0.8016, 0.3281], ["H", "2i", 0.051, -0.0022, 0.6144], ["H", "2i", 0.1812, 0.2364, 0.2848], ["H", "2i", 0.247, 0.5642, 0.9551], ["H", "2i", 0.301, 0.5523, 0.2267], ["H", "2i", 0.3297, 0.8445, 0.1122], ["H", "2i", 0.3745, 0.817, 0.6433], ["H", "2i", 0.3895, 0.9307, 0.8928]], "relaxed_in": "r²SCAN+rVV10", "starting_structure": "a measured one from the Crystallography Open Database"}, "ground_state": {"method": "r²SCAN+rVV10", "program": "dft", "energy_above_hull_meV_per_atom": 294, "magnetic_order": "none"}, "notes_on_the_results": {"notes": ["Every transition is moved up by 0.67 eV, which makes the least direct gap 2.16 eV, as in HSE06. That is also its band gap, to within 0.02 eV.", "The transition across r²SCAN+rVV10's least direct gap, at a point near k = (0.54, 0.09, 0.28), is forbidden or nearly so: its Kane energy 2|p|²/m is under 0.01 eV. The first transition at that point whose mean Kane energy is 1 eV or more lies 0.55 eV higher.", "Some polarisation reaches 1 per μm at 2.17 eV, and at 2.42 eV all of them do, a spread of 0.24 eV. The first polarisation lies at 43° from a and the last at 23° from c, 51° apart.", "Up to 9 eV, the mean ε₂, smoothed by 0.1 eV, has 5 peaks, of which the lowest in energy and the most prominent are 11 at 2.8 eV, 4.3 at 5.1 eV, 2.9 at 6.1 eV and 1.5 at 7.0 eV.", "The mean index rises by 0.9083 from 656 to 486 nm, for an Abbe number of 1.6, which doesn't count, since the crystal absorbs at or near those wavelengths.", "Sunlight (AM1.5G) offers 11.8 mA/cm² above the band gap of 2.14 eV, of which a film 500 nm thick on a mirror, with no reflection at its front, absorbs 10.0. With only the radiative loss of a perfect absorber with that gap, a film's efficiency would be 16.8%.", "The remaining notes are on the crystal's structure and ground state.", "Its volume ends 6% smaller than in the measured structure from which it began. The calculation leaves out thermal and zero-point expansion.", "In our tests on crystals of molecules, so narrow a gap in r²SCAN+rVV10 was typically 25 to 40% narrower than HSE06's, which may itself be too narrow."]}, "run_times": {"this_property": ["HSE06 single point with band energies (43 atoms, 48 k-points, bands at 6 k-points): 48 s on 32 vCPUs (AMD EPYC).", "r²SCAN+rVV10 single point with independent-particle optics (43 atoms, 48 k-points, 177 bands, k·p interpolation between the k-points): 34 s on 16 vCPUs (AMD EPYC).", "r²SCAN+rVV10 single point with independent-particle optics (43 atoms, 48 k-points, 1 k-point for the optics, 52 empty bands): 26 s on 16 vCPUs (AMD EPYC).", "Together these used 42 vCPU-minutes."]}}